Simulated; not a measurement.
{"formula": "ZrPt6Cu5", "space_group": "Cmmm", "property": "orbital make-up of the electronic states", "method": {"name": "r²SCAN, with Löwdin's projections of the states", "program": "our DFT code", "known_error": "In our tests on 61 crystals, our DFT code and VASP agreed within 0.05 eV on a centre and 1 point on a share nine times in ten, but another choice of orbitals often changes a share by 10 to 60% of itself, and typically moves a centre by 0.1 eV, or by 0.3 for an early metal's d and 0.7 for a metal's p."}, "notes": ["Our DFT code projects the states on free atoms' orbitals, made orthogonal by Löwdin's method, and our own script averages over energy, so counts and shares are approximate.", "A shell's centre is the mean energy of the middle 80% of its filled states, over all its element's atoms, and its marks are the means around their 10% and 90% points. Its count includes its share of the bonds, so a formally empty shell has one too.", "Energies are from the Fermi level, and states are counted down to −12 eV, or −17 for Zr 4d. A shell may have gaps between its marks, so its centre is a mean and needn't be a level. Weight in a distant band can pull a mark far out, and the centre too.", "Densities of states are of both spins, and are converged to about 5%, except beside narrow peaks and in dips. Those at the Fermi level are averaged over about 0.1 eV, so beside a steep edge they take in its tail.", "The rest of the states lies in shells that aren't named, such as most elements' outer s, or in no orbital, as between the atoms. Most metals' empty p shells aren't projected on, so their neighbours' counts and shares take in part of that weight.", "These states are calculated without spin–orbit coupling, which would split Pt 5d."], "values": {"filled_shells": {"Zr 4d": {"electrons_per_atom": 3.0, "centre_eV": -3.67, "lower_mark_eV": -6.0, "upper_mark_eV": -1.1}, "Pt 5d": {"electrons_per_atom": 9.1, "centre_eV": -3.33, "lower_mark_eV": -5.5, "upper_mark_eV": -1.0}, "Cu 3d": {"electrons_per_atom": 9.7, "centre_eV": -2.47, "lower_mark_eV": -4.3, "upper_mark_eV": -1.1}}, "states_at_the_fermi_level_per_eV_per_atom": 0.36, "mean_states_per_eV_per_atom_in_ranges_from_the_fermi_level": {"−1.5 to 0 eV": 1.19, "−0.3 to 0 eV": 0.42, "0 to 0.3 eV": 0.33, "0 to 1.5 eV": 0.31}, "shares_at_the_fermi_level_percent": {"Pt 5d": 43, "Cu 3d": 19, "Zr 4d": 7, "the rest": 32}, "states_at_the_fermi_level_per_eV_per_atom_of_its_element": {"Zr 4d": 0.28, "Pt 5d": 0.31, "Cu 3d": 0.16}}, "structure": {"cell": {"a": 3.939, "b": 11.786, "c": 7.348}, "sites": [["Zr", "2a", 0, 0, 0], ["Pt", "4l", 0, 0.5, 0.255], ["Pt", "8n", 0, 0.1689, 0.2583], ["Cu", "2d", 0, 0, 0.5], ["Cu", "4i", 0, 0.325, 0], ["Cu", "4j", 0, 0.3378, 0.5]], "relaxed_in": "r²SCAN", "starting_structure": "a calculated one from the Alexandria database"}, "ground_state": {"method": "r²SCAN", "program": "our DFT code", "energy_above_hull_meV_per_atom": 37, "magnetic_order": "none"}, "notes_on_the_results": {"notes": ["Within 1.5 eV of the Fermi level the density of states, per eV and atom and averaged over about 0.1 eV, is highest (1.89) at the lower end of that range. Within 1.5 eV of the Fermi level it is lowest (0.27) at +1.20 eV."]}, "run_times": {"this_property": ["Our DFT code, r²SCAN single point with density of states (12 atoms, 500 k-points, 2,916-point k-mesh for the density of states): 56 s on 16 vCPUs (AMD EPYC)."]}}